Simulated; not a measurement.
{"material": "amorphous SiO₂/largely crystalline HfO₂ with an oxide layer of 75% Li and 25% Th", "family": "dipole layers between amorphous silica and largely crystalline hafnia", "design": {"dopant": "Th", "codopant": "Li", "share": 75}, "added_cations_1e14_per_cm2": {"Li": 5.44, "Th": 1.81}, "method": "Learned potentials made this structure. NEP89 quenched the two films, and PET-MAD relaxed them, and then, with every mass set to 25 u, melted the middle of the stack at 5000 K, held it at 3200 K for 4.5 ps, cooled it to 1400 K in 9 ps and then to 100 K, and relaxed it. r²SCAN at 500 eV (PAW, Γ point, dipole correction) then relaxed it for up to 12 steps, towards 0.12 eV/Å. Atoms tagged 0 stayed where the potentials put them, and those tagged 2 moved as one body. The undoped stacks' and crystalline oxides' values were calculated beforehand in the DFT code, with the same PAW files. A threshold shift is the vacuum step of a blank, which is the same stack with a layer of HfO₂, less this stack's.", "check_against_measurements": "This method missed its check: for six elements, differences between mean shifts were 0.32 V off, where 0.25 was allowed and predicting no change gives 0.44. That supports a large change's direction, and not its size. The other quantities are unchecked. No measured shift was compared for Li. No measured shift was compared for Th.", "limits": "There is no silicon channel, gate metal or fixed charge, and the layer was put at the interface by hand. The potentials have no explicit long-range electrostatics. PET-MAD's energies favour large dipoles more than r²SCAN's do, so it probably exaggerates differences between layers. The slab's free faces can set its gap. The melt's height is fixed by an assumed volume for each oxide, which the added thickness mostly repeats.", "note": "This is one small glass. Its step scatters from glass to glass by 0.6 to 1.2 V, depending on the layer, so only the mean of many is a prediction. A state's shares are as the DFT code divides it among the atoms, and another division would give other shares.", "zero_of_the_shifts": "The blank only adds HfO₂ to HfO₂, which should shift nothing, yet its vacuum step lies 0.26 ± 0.05 V from that of the stack with no layer, for an unknown cause. So the zero of these shifts is unsure by about that much, and those from the blank were mostly more negative than the measured ones.", "threshold_shift_of_all_cells_V": {"mean": -0.895, "standard_error": 0.072, "cells": 128, "mean_from_the_stack_with_no_layer": -0.631}, "r2SCAN": {"vacuum_step_hafnia_less_silica_eV": -2.088, "slab_gap_eV": 3.989, "highest_filled_state_shares": {"O": 0.8, "Si": 0.01, "Hf": 0.01, "Li": 0.01, "Th": 0.18}, "lowest_empty_state_shares": {"O": 0.39, "Si": 0.0, "Hf": 0.61, "Li": 0.0, "Th": 0.0}, "threshold_shift_V": 0.859, "largest_force_left_eV_per_angstrom": 0.242, "dopants": {"Li": {"effective_coordination_number": 3.15, "oxygen_bond_angstrom": 1.947, "share_of_its_oxygens_on_Si": 0.47, "share_of_its_oxygens_on_Hf": 0.71}, "Th": {"effective_coordination_number": 3.58, "oxygen_bond_angstrom": 2.174, "share_of_its_oxygens_on_Si": 0.5, "share_of_its_oxygens_on_Hf": 0.5}}, "Si_O_Si_bridges": 42, "oxygens_on_one_Si": 12, "O_O_bonds": 0}, "structure_from_the_learned_potentials": {"cell_angstrom": [10.5, 10.5, 28.0], "elements": "O Si O O Si Si O O O O O Si O Si O Si O O Si O O O O Si Si O Si O Si O Si O O O Si Si O O Si O O O Si O Si O Si Si Si O O O Si Si O O O Si O O O O O O O Si O O O O O O O O O Hf Hf O O O O O O O O Hf O O O O O O O Hf O O O O O O Hf Hf O O O O Hf O Hf Hf O O O Hf Hf O O O O Hf O O O Hf O Hf O O O Hf Hf Hf O Hf O Hf O Hf Hf Hf Hf O O Hf Li Li Li O Li Li O Li O O O Th O Th O", "tags": "100000110010011000101101101111001010101110010001001100001110001000001010212211122222122112221212211112211111122111121221112122222222221111221111111111111111111", "positions_angstrom": [[10.052, 9.314, 11.775], [5.124, 1.172, 6.28], [5.323, 3.706, 8.618], [8.865, 1.651, 5.983], [7.66, 2.62, 6.502], [10.136, 1.412, 6.954], [10.17, 1.12, 10.353], [3.897, 0.353, 10.448], [8.237, 4.099, 6.25], [4.528, 6.225, 8.624], [0.31, 6.82, 12.464], [8.641, 9.618, 8.11], [7.549, 8.554, 5.259], [4.776, 1.34, 11.362], [3.819, 2.626, 11.652], [0.167, 6.698, 8.644], [8.772, 8.165, 7.408], [3.753, 8.69, 9.086], [2.949, 10.021, 9.462], [9.89, 0.076, 7.832], [1.295, 0.642, 12.418], [5.171, 0.787, 12.818], [0.75, 8.021, 7.848], [9.864, 7.704, 11.542], [8.689, 7.651, 15.242], [2.434, 0.303, 8.144], [7.354, 8.629, 10.72], [8.257, 7.459, 11.463], [2.64, 3.481, 10.984], [3.316, 4.603, 10.056], [5.025, 7.752, 8.669], [9.002, 6.321, 5.44], [6.03, 1.828, 10.384], [10.246, 2.674, 7.982], [0.868, 0.893, 13.99], [6.013, 2.256, 8.815], [8.355, 9.391, 9.664], [3.163, 4.462, 7.221], [0.007, 2.61, 9.662], [1.898, 4.231, 12.251], [6.996, 9.666, 11.882], [3.552, 1.296, 5.9], [1.809, 5.321, 6.919], [6.815, 4.464, 15.586], [9.44, 5.14, 6.468], [1.423, 5.681, 8.472], [2.34, 0.419, 6.534], [1.168, 3.88, 13.698], [8.935, 7.883, 5.8], [7.305, 10.165, 7.386], [1.588, 9.672, 10.265], [1.493, 4.967, 14.87], [4.047, 4.688, 8.613], [1.264, 8.144, 6.299], [5.156, 1.198, 7.918], [0.493, 4.634, 6.198], [6.154, 7.973, 9.833], [0.51, 10.476, 11.156], [9.744, 3.736, 10.463], [9.471, 5.82, 7.946], [0.996, 1.225, 6.129], [10.416, 8.448, 5.396], [1.768, 10.359, 14.87], [2.024, 6.709, 6.052], [6.22, 2.295, 5.79], [6.49, 9.203, 6.338], [7.465, 2.416, 8.106], [5.609, 8.139, 7.193], [10.396, 7.163, 10.106], [2.268, 9.375, 6.012], [1.63, 2.688, 10.008], [5.518, 10.246, 5.603], [4.18, 4.926, 22.691], [5.656, 6.677, 17.278], [6.664, 10.174, 20.924], [8.139, 3.175, 22.31], [9.432, 6.776, 18.575], [5.367, 8.459, 19.113], [6.343, 1.239, 15.263], [1.415, 3.172, 20.925], [4.182, 8.424, 22.688], [6.662, 3.176, 20.928], [9.387, 3.183, 20.723], [4.183, 1.424, 22.688], [4.962, 3.079, 17.143], [5.55, 4.926, 21.218], [4.14, 10.177, 20.731], [7.755, 2.858, 13.55], [7.503, 8.768, 15.024], [1.415, 6.671, 20.927], [1.74, 1.42, 22.738], [9.434, 1.427, 22.677], [2.858, 8.405, 18.172], [0.301, 4.922, 21.21], [10.137, 1.524, 18.998], [6.994, 8.426, 22.739], [1.739, 4.919, 22.74], [5.175, 9.975, 17.023], [0.505, 6.77, 17.133], [8.35, 7.246, 16.805], [8.619, 4.232, 14.801], [0.304, 8.421, 21.208], [4.136, 6.677, 20.732], [5.135, 4.872, 19.129], [8.075, 8.374, 18.936], [2.914, 8.091, 15.483], [6.274, 1.321, 17.246], [9.776, 0.814, 14.154], [6.744, 8.52, 17.458], [0.305, 1.421, 21.207], [6.995, 1.424, 22.738], [2.847, 1.186, 18.606], [10.202, 8.239, 15.104], [9.447, 10.07, 18.623], [3.566, 3.113, 18.56], [1.74, 8.423, 22.738], [1.783, 3.106, 17.558], [6.664, 6.674, 20.928], [1.417, 10.172, 20.922], [1.218, 4.862, 16.897], [7.776, 10.436, 17.502], [8.068, 5.151, 18.589], [9.433, 4.927, 22.684], [9.314, 3.375, 18.547], [9.435, 8.423, 22.679], [8.14, 6.673, 22.312], [4.135, 3.18, 20.733], [9.387, 6.676, 20.723], [6.993, 4.924, 22.741], [2.885, 3.171, 22.317], [8.141, 10.173, 22.308], [5.552, 1.424, 21.217], [9.39, 10.175, 20.723], [2.887, 10.171, 22.314], [0.083, 8.408, 19.144], [6.414, 4.674, 17.522], [9.772, 3.938, 16.522], [4.089, 6.765, 18.592], [2.887, 6.671, 22.317], [5.553, 8.425, 21.216], [3.948, 10.074, 18.663], [5.357, 1.27, 19.092], [0.113, 4.944, 18.986], [1.252, 8.579, 16.427], [2.134, 7.201, 11.957], [0.28, 6.568, 14.224], [0.026, 5.051, 11.568], [1.478, 2.401, 14.269], [6.044, 3.001, 14.541], [1.209, 1.32, 17.712], [3.364, 8.346, 12.57], [8.866, 3.238, 12.011], [8.756, 6.218, 14.459], [0.369, 10.17, 17.236], [10.106, 4.052, 13.321], [7.601, 0.427, 13.654], [7.539, 2.802, 17.827], [3.801, 9.496, 14.099], [2.932, 5.282, 17.924]]}, "structure_after_r2SCAN": {"cell_angstrom": [10.5, 10.5, 28.0], "elements": "O Si O O Si Si O O O O O Si O Si O Si O O Si O O O O Si Si O Si O Si O Si O O O Si Si O O Si O O O Si O Si O Si Si Si O O O Si Si O O O Si O O O O O O O Si O O O O O O O O O Hf Hf O O O O O O O O Hf O O O O O O O Hf O O O O O O Hf Hf O O O O Hf O Hf Hf O O O Hf Hf O O O O Hf O O O Hf O Hf O O O Hf Hf Hf O Hf O Hf O Hf Hf Hf Hf O O Hf Li Li Li O Li Li O Li O O O Th O Th O", "tags": "100000110010011000101101101111001010101110010001001100001110001000001010212211122222122112221212211112211111122111121221112122222222221111221111111111111111111", "positions_angstrom": [[10.019, 9.262, 11.76], [5.124, 1.172, 6.28], [5.323, 3.706, 8.618], [8.865, 1.651, 5.983], [7.66, 2.62, 6.502], [10.136, 1.412, 6.954], [10.175, 1.105, 10.412], [3.749, 0.419, 10.405], [8.237, 4.099, 6.25], [4.528, 6.225, 8.624], [0.084, 6.727, 12.529], [8.641, 9.618, 8.11], [7.549, 8.554, 5.259], [4.632, 1.379, 11.308], [3.702, 2.673, 11.699], [0.167, 6.698, 8.644], [8.772, 8.165, 7.408], [3.753, 8.69, 9.086], [2.896, 9.982, 9.439], [9.89, 0.076, 7.832], [1.291, 0.449, 12.513], [4.957, 0.704, 12.721], [0.75, 8.021, 7.848], [9.798, 7.667, 11.539], [7.842, 7.635, 14.922], [2.434, 0.303, 8.144], [7.332, 8.646, 10.674], [8.183, 7.475, 11.436], [2.539, 3.556, 10.994], [3.3, 4.588, 10.044], [5.025, 7.752, 8.669], [9.002, 6.321, 5.44], [5.937, 1.838, 10.39], [10.246, 2.674, 7.982], [0.555, 0.992, 13.92], [6.013, 2.256, 8.815], [8.37, 9.402, 9.661], [3.163, 4.462, 7.221], [-0.042, 2.59, 9.658], [1.697, 4.304, 12.208], [6.92, 9.724, 11.772], [3.552, 1.296, 5.9], [1.809, 5.321, 6.919], [6.182, 4.419, 15.23], [9.44, 5.14, 6.468], [1.423, 5.681, 8.472], [2.34, 0.419, 6.534], [0.79, 3.963, 13.551], [8.935, 7.883, 5.8], [7.305, 10.165, 7.386], [1.54, 9.634, 10.242], [1.021, 5.049, 14.743], [4.047, 4.688, 8.613], [1.264, 8.144, 6.299], [5.156, 1.198, 7.918], [0.493, 4.634, 6.198], [6.153, 7.973, 9.805], [0.482, 10.412, 11.162], [9.594, 3.665, 10.406], [9.471, 5.82, 7.946], [0.996, 1.225, 6.129], [10.416, 8.448, 5.396], [1.264, 10.564, 15.051], [2.024, 6.709, 6.052], [6.22, 2.295, 5.79], [6.49, 9.203, 6.338], [7.465, 2.416, 8.106], [5.609, 8.139, 7.193], [10.328, 7.1, 10.112], [2.268, 9.375, 6.012], [1.56, 2.728, 10.021], [5.518, 10.246, 5.603], [3.28, 4.964, 22.333], [4.772, 6.704, 16.86], [5.764, 10.213, 20.565], [7.239, 3.214, 21.952], [8.592, 6.798, 18.195], [4.494, 8.506, 18.737], [5.823, 1.388, 15.002], [0.514, 3.21, 20.566], [3.282, 8.462, 22.329], [5.762, 3.215, 20.57], [8.487, 3.222, 20.365], [3.282, 1.463, 22.33], [4.147, 3.142, 16.783], [4.65, 4.964, 20.86], [3.24, 10.216, 20.372], [7.318, 2.806, 13.246], [6.592, 8.726, 14.805], [0.515, 6.71, 20.568], [0.84, 1.458, 22.38], [8.534, 1.466, 22.318], [2.035, 8.432, 17.685], [-0.599, 4.961, 20.851], [9.291, 1.556, 18.661], [6.094, 8.465, 22.381], [0.839, 4.958, 22.381], [4.302, 10.029, 16.583], [-0.354, 6.8, 16.733], [7.463, 7.148, 16.452], [8.009, 4.251, 14.442], [-0.596, 8.46, 20.849], [3.236, 6.716, 20.374], [4.361, 4.949, 18.766], [7.225, 8.376, 18.533], [1.789, 8.032, 14.849], [5.438, 1.385, 16.886], [9.475, 0.972, 13.776], [5.913, 8.529, 17.053], [-0.595, 1.46, 20.848], [6.095, 1.463, 22.38], [1.935, 1.159, 18.3], [9.271, 8.393, 14.82], [8.567, 10.111, 18.271], [2.764, 3.064, 18.213], [0.84, 8.462, 22.38], [1.047, 3.085, 17.16], [5.764, 6.713, 20.57], [0.517, 10.211, 20.563], [0.437, 4.877, 16.681], [6.872, 10.46, 17.206], [7.239, 5.17, 18.236], [8.533, 4.966, 22.326], [8.455, 3.394, 18.208], [8.535, 8.462, 22.321], [7.24, 6.712, 21.953], [3.235, 3.219, 20.375], [8.487, 6.714, 20.364], [6.093, 4.963, 22.383], [1.985, 3.209, 21.959], [7.241, 10.212, 21.95], [4.652, 1.463, 20.858], [8.49, 10.214, 20.364], [1.987, 10.21, 21.956], [-0.77, 8.445, 18.779], [5.623, 4.71, 17.111], [9.025, 3.917, 16.214], [3.285, 6.769, 18.241], [1.986, 6.71, 21.959], [4.653, 8.464, 20.858], [3.089, 10.112, 18.277], [4.416, 1.338, 18.722], [-0.729, 4.97, 18.648], [0.432, 8.657, 16.117], [1.952, 6.948, 13.027], [-0.353, 6.646, 14.236], [-0.33, 5.096, 11.405], [1.175, 2.491, 14.081], [5.489, 2.989, 14.018], [0.369, 1.32, 17.259], [3.295, 8.178, 12.61], [8.736, 2.979, 11.902], [8.051, 6.245, 14.108], [-0.615, 10.215, 16.847], [9.722, 4.062, 13.183], [7.23, 0.422, 13.579], [6.679, 2.82, 17.568], [3.244, 9.554, 13.951], [2.05, 5.294, 17.799]]}, "run_times": ["melt and quench of 2 cells with the learned potential PET-MAD, 64 runs (159 atoms): 2,558 to 6,768 s each on 4 vCPUs (AMD EPYC, Intel Xeon).", "r²SCAN relaxation, 128 runs (159 atoms): 116 to 1,027 s each on 16 vCPUs (AMD EPYC, Intel Xeon).", "HSE06 single point, 4 runs (159 atoms): 545 to 753 s each on 16 vCPUs (Intel Xeon)."]}